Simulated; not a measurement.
{"fragment": "Mo(HF)(NH)F4", "formula": "MoH2NF5", "face": "β-Mo₂N(001)", "about": "Part of a network of reactions for the thermal atomic layer deposition of Mo2N on itself. The slab was cut from the crystal at rev-vdW-DF2's lattice (a = 4.244, c = 7.987 Å), and is 10.3 Å thick, with its lowest 67% of atoms held and Mo and N outermost. In rev-vdW-DF2 it had the lowest surface energy of 12 endings with the film's own formula, of 8 low-index faces that aren't polar, each in its smallest cell. In rev-vdW-DF2's tests of this slab with Cl, CO and an adatom, a finer k-mesh than the energies' moved an energy of adsorption by up to 0.03 eV (1.3%), a wider cell (where the site was the same) by 0.01 eV (0.4%), and more held layers by 0.01 eV (0.6%), where the percentages are of those energies' mean size. In rev-vdW-DF2 3.5% of the bulk crystal's phonon modes are imaginary, down to 125i cm⁻¹, so it may distort, though this slab didn't. By that functional's static energies this ending would take up more N wherever the film is stable, so a lone fragment here binds to a face that would probably be partly covered. Vibrations are taken on a rigid slab, so by the reduced mass the stretch of a bond to one of its N, other than H's, can be a quarter or more too low. The film is taken to be this form of the crystal, though it may grow in another, or be amorphous.", "method": "Plane-wave PAW DFT. rev-vdW-DF2 made the structures and vibrations, from starts that learned potentials proposed, and r²SCAN+rVV10, optB88-vdW and RPBE are single points on those structures. optB88-vdW is close kin to rev-vdW-DF2, so their agreement shows little, and RPBE has no dispersion, so it binds large fragments too weakly. A star marks what is adsorbed. Each fragment is alone in its cell on a clean face, where a film that grows is crowded and rough. Energies are electronic, with no zero-point energy unless they say so. The slab is Mo72N36, with its lowest 72 atoms held, in a cell of 1.08 nm² by 27.5 Å, with a dipole correction. Its k-mesh is 2×2 shifted for structures and 3×3 shifted for energies, which are extrapolated from a Gaussian smearing of 0.2 eV. Each energy had a search for lower electronic states. rev-vdW-DF2's also tested for a magnet, and the other methods have spin only where it found one. Free molecules and solids were relaxed in rev-vdW-DF2 too, in cells and meshes of their own, and each method has one cutoff for them and the slab. Atoms count as bonded within 1.22 times the sum of their covalent radii plus 0.1 Å, and hollows of different stacking aren't told apart. Wavenumbers are with the slab held still, so by the reduced mass the stretch of a bond to one of its atoms is too low, by up to about half where that atom is much the lighter.", "search": "The learned potential PET-MAD relaxed 112 starts, which were made by docking it at random sites. It then tried 96 changes to the lowest. Another learned potential relaxed 144 more starts. DFT relaxed 6 of the proposed structures.", "known_errors": ["Against 9 binding energies of H, O and small molecules on Ru, Rh and Ir, derived from measurements, the mean absolute error was 0.33 eV (29% of the mean size) in rev-vdW-DF2, 0.49 (43%) in r²SCAN+rVV10, 0.33 (29%) in optB88-vdW and 0.29 (25%) in RPBE. In rev-vdW-DF2, all of them were too strong. RPBE's error is mostly that of NH₃ and two alkanes, which it binds too weakly or not at all. In rev-vdW-DF2, 7 differences between them of over 0.2 eV (0.61 on average) were 25% off, and 100% had the right sign. So rev-vdW-DF2 missed our pass mark (0.2 eV and 25%, with differences under 50% off and 85% right in sign). Trends between faces are barely tested. No measured case had a halogen, a precursor or a large ligand, or was on Mo or a compound.", "In all 26 whole reactions that were checked against tabulated enthalpies (of metal halides, carbonyls and RuO₄), all four methods put the way from the gaseous precursor to the film too far uphill, by a mean 1.6 to 1.9 eV a molecule (47% to 57% of the mean size). Their spread doesn't show this error, and how it's shared among the steps is unknown.", "A random 75 early fragments were searched again, about three times as hard and from another seed. In rev-vdW-DF2 that found a state over 0.1 eV lower (3% of a mean formation energy) in 6 of them, by at most 0.8 eV. The larger ones among them had had about 50 to 65 starts on PET-MAD, where later ones have 112."], "first_starts_that_became_something_else_on_PET-MAD": {"Mo(NH)F4* + HF*": 57, "Mo(NH)F5* + H*": 10, "Mo(NH2)F4* + F*": 6, "Mo(NH)F3* + HF* + F*": 6, "others": 16}, "formation_energy_eV": {"reaction": "Mo(solid) + 5 HF(g) + NH3(g) → Mo(HF)(NH)F4* + 3 H2(g)", "rev-vdW-DF2": -4.3, "r²SCAN+rVV10": -4.98, "optB88-vdW": -4.8, "RPBE": -2.43, "range": "2.55 eV, 62% of their mean size (0.68 eV without RPBE)", "signs": "agree"}, "in_rev-vdW-DF2": {"bonded": "Mo to 4 Mo and 1 N; F to 1 Mo (×2); N to 2 Mo", "bonds_to_the_slab_Å": {"Mo1–N(s)": [2.09], "Mo1–Mo(s)": [2.88, 2.94, 3.28, 3.33], "F5–Mo(s)": [2.07], "F6–Mo(s)": [2.09], "N8–Mo(s)": [2.09, 2.1]}, "own_bonds_Å": {"F2–H3": 0.96, "Mo1–F4": 1.91, "Mo1–F5": 2.13, "Mo1–F6": 2.1, "Mo1–F7": 1.96, "Mo1–N8": 1.99, "N8–H9": 1.03}, "bader_charge_e": -1.29, "bader_charges_e": {"Mo1": 2.16, "F2": -0.71, "H3": 0.72, "F4": -0.61, "F5": -0.69, "F6": -0.68, "F7": -0.66, "N8": -1.2, "H9": 0.38}, "work_function_eV": {"clean": 4.15, "with_it": 5.01}, "d_band_centre_of_the_bonded_atoms_when_clean_eV": -0.3, "largest_move_of_a_slab_atom_Å": 0.2, "wavenumbers_cm-1": "49 59 87 99 114 119 143 181 184 208 226 269 333 352 394 404 408 511 526 536 584 597 684 751 814 3337 3498", "poses_and_their_eV_above_it_on_the_structures_mesh": [["Mo to 4 Mo and 1 N; F to 1 Mo (×2); N to 2 Mo", 0.0], ["Mo to 1 Mo; F to 1 Mo (×2); N to 2 Mo", 0.09], ["Mo to 4 Mo; F to 1 Mo (×3); N to 2 Mo", 0.17]], "structure_Å": "Mo1 0.00 0.00 1.95; F2 -0.19 -1.31 4.15; H3 -0.84 -0.61 4.27; F4 1.38 0.70 3.05; F5 -1.44 -1.57 1.80; F6 1.41 -1.54 1.71; F7 -1.32 0.68 3.22; N8 -0.10 1.85 1.23; H9 -0.14 2.61 1.93; Mo(s) -1.49 1.28 -0.24; Mo(s) 1.49 -1.80 -0.37; N(s) -0.09 -0.38 -0.11; Mo(s) 1.37 1.38 -0.18; Mo(s) -1.70 -1.85 -0.24"}, "doubts": ["Some of these results are doubtful; see the notes after them."], "notes_on_the_results": {"doubts": ["In DFT 3 of its 6 starts didn't stay whole, and the lowest of those became Mo(NH)F4* + HF*, so this minimum may be a high and short-lived one, whose energy is no guide to how strongly the face binds it."]}, "run_times": ["a search for a fragment's poses with the learned potential PET-MAD (117 atoms): 1,952 s on 16 vCPUs (Intel Xeon).", "relaxations with a learned potential, and not DFT (117 atoms): 36 s on one shared H100.", "rev-vdW-DF2 relaxation of a slab, 7 runs (108 to 117 atoms): 56 to 1,322 s each on 16 vCPUs (AMD EPYC, Intel Xeon).", "rev-vdW-DF2 single point on a slab, with a search for lower electronic states, 3 runs (108 to 117 atoms): 31 to 1,487 s each on 16 vCPUs (AMD EPYC, Intel Xeon).", "r²SCAN+rVV10 single point on a slab, with a search for lower electronic states, 2 runs (108 to 117 atoms): 227 to 302 s each on 16 vCPUs (AMD EPYC).", "optB88-vdW single point on a slab, with a search for lower electronic states, 2 runs (108 to 117 atoms): 95 to 286 s each on 16 vCPUs (Intel Xeon).", "RPBE single point on a slab, with a search for lower electronic states, 2 runs (108 to 117 atoms): 92 to 122 s each on 16 vCPUs (AMD EPYC, Intel Xeon).", "rev-vdW-DF2 single point on a slab, with a search for lower electronic states (117 atoms): 225 s on 32 vCPUs (AMD EPYC).", "rev-vdW-DF2 force constants of an adsorbate by finite differences in the DFT code, 2 runs (117 atoms): 1,190 to 2,303 s each on 16 vCPUs (Intel Xeon)."]}